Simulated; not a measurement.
{"formula": "FrSmO2", "space_group": "R-3m", "property": "relaxed structure and formation energy", "method": {"name": "r²SCAN", "program": "our DFT code", "known_error": "On compounds of trivalent lanthanides with 4f in the core in our tests, it missed measured volumes by 1.5% and five formation enthalpies by 0.1 eV per atom on average."}, "notes": ["DFT took every step of the relaxation. No distortion of lower symmetry was looked for, except any that an order of spins or orbitals brings, so the crystal may be unstable against one.", "The values with spin–orbit coupling rest on a further run, with no atom moved. All the others leave it out.", "The hull is built from a list of measured and predicted phases of these elements, in the same method. Most of those were relaxed by a learned potential and then loosely by DFT, which in a few left the potential's cell as it was.", "The formation energy is relative to bcc Fr (a calculated form, as the solid has never been made), rhombohedral Sm and O₂ molecules.", "Nearly all the compounds of Fr from which the hull is built are copies of like elements' compounds, so a missing competing phase is likelier than usual.", "Sm is calculated as trivalent, with its 4f electrons held in the core, so their moment and levels are left out. Its PAW file is pslibrary's, regenerated with an added f projector that was set by agreement with VASP.", "Holding 4f in the core leaves false steps in formation energy from one lanthanide to the next. In our tests against measurement, and relative to La₂O₃, the sesquioxides in plain r²SCAN are bound too weakly by 0.4 eV for each Pr, 0.25 for Nd and 0.1 for Sm, and too strongly by up to 0.1 for Tb to Er and 0.2 for Tm. Gd's and Lu's, with 4f in the valence, are 0.15 and 0.2 too weak on that scale. The steps are smaller in alloys. The energy above the hull mostly cancels these steps. A frozen 4f shell overstates the lanthanides' contraction. In our r²SCAN tests against measured cells, insulators' volumes were typically 2% too large with Pr or Nd and 1 to 2% too small with Dy to Tm, against 0.5% too large with Y, La or Lu. Sm's empty 4f level may really lie below the conduction band, and narrow the gap.", "Francium has no stable isotope, so this crystal is radioactive.", "The gap in r²SCAN is usually too narrow, unless a real 4f level lies inside it.", "Its values with spin–orbit coupling are our DFT code's without it, plus the changes that VASP finds in r²SCAN, since our DFT code can't add it with our PAW files that hold 4f electrons in the core."], "caution": "Some of these results are doubtful; see the notes after them.", "structure": {"cell": {"a": 3.659, "c": 21.028}, "sites": [["Fr", "3a", 0, 0, 0], ["Sm", "3b", 0, 0, 0.5], ["O", "6c", 0, 0, 0.2211]], "relaxed_in": "r²SCAN", "before_relaxation": {"source": "a guess, made by putting other elements into another crystal's structure, with its cell estimated from like compounds, by learned potentials and a fit to DFT's volumes", "space_group": "R-3m", "cell": {"a": 3.691, "c": 20.735}, "sites": [["Fr", "3a", 0, 0, 0], ["Sm", "3b", 0, 0, 0.5], ["O", "6c", 0, 0, 0.2226]]}}, "values": {"formation_energy_eV_per_atom": -2.725, "energy_above_hull_meV_per_atom": 2, "band_gap_eV": 2.93, "gap_is_direct": false, "least_direct_gap_eV": 3.03, "density_g_per_cm3": 8.28, "volume_Å3_per_atom": 20.31, "magnetic_order_without_4f_moments": "none", "formation_energy_with_spin_orbit_eV_per_atom": -2.721, "band_gap_with_spin_orbit_eV": 2.86, "least_direct_gap_with_spin_orbit_eV": 2.94, "dimensions_of_bonding": 3, "is_polar": false, "nearest_neighbours_Å": {"Sm–O": 2.4, "Fr–O": 3.17}, "neighbours": {"Fr": "6 O at 3.17 Å", "Sm": "6 O at 2.40 Å [SmO₆ octahedron, angles 81 to 99°]", "O": "3 Sm at 2.40 Å and 3 Fr at 3.17 Å"}, "shortest_distances_of_other_pairs_Å": {"Fr–Fr": 3.66, "Sm–Sm": 3.66}, "lowest_mixture_of_other_formulas": [{"formula": "Sm2O3", "space_group": "Ia-3", "share_of_atoms": 0.625, "formation_energy_eV_per_atom": -3.729, "structure_is_from": "the Materials Project"}, {"formula": "Fr2O", "space_group": "R-3m", "share_of_atoms": 0.375, "formation_energy_eV_per_atom": -1.058, "structure_is_by_analogy": true}], "energy_above_that_mixture_meV_per_atom": 2}, "notes_on_the_results": {"notes": ["Through its 6 O, Sm shares edges with 6 Sm. That count leaves out Fr.", "Another structure of this formula, one built by analogy with a form of CsSmO₂, in space group P6_3/mmc, lies 3 meV per atom below the crystal, which counts as a tie, and has nearly the same volume.", "The relaxed crystal is itself among the listed phases, one built by analogy with a form of RbSmO₂.", "No moments survive from a start with parallel spins.", "The band gap is indirect, from Γ to the zone-boundary point k = (0, 0.5, 1). The least direct gap lies at the zone-boundary point k = (0, 0.5, 1). Here k is in the reciprocal axes of the conventional cell.", "In VASP's r²SCAN, the gap with spin–orbit coupling is 2.87 eV, against 2.94 eV without it."]}, "run_times": {"relaxation_and_ground_state": ["Our DFT code, r²SCAN single point, 2 runs (4 atoms): 7 s (500 k-points) and 9 s (108 k-points, spin-polarised) on 4 vCPUs (Intel Xeon).", "Our DFT code, r²SCAN relaxation (4 atoms, 108 k-points, 6 steps): 17 s on 4 vCPUs (Intel Xeon).", "Our DFT code, r²SCAN single point with band energies, 3 runs (4 atoms, 196 k-points): from 5 s (bands at 32 k-points) to 6 s (bands at 94 k-points) on 4 vCPUs (Intel Xeon), summing to 16 s."]}}